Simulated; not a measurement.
{"formula": "TiWMoCr", "space_group": "F-43m", "property": "plasma frequency and Fermi velocity", "method": {"name": "r²SCAN", "program": "The DFT code and BoltzTraP2 26.3.1", "known_error": "In our tests on 28 metals, its plasma frequencies missed the measured ones by 13% in the median and were mostly too high, most of all in the magnets Fe and FeSn, at 1.7 and 2.6 times the measured."}, "notes": ["BoltzTraP2 interpolated the bands from 216 irreducible k-points. The sums over the Fermi surface are at 300 K, without spin–orbit coupling, averaged over magnetic domains. The plasma frequency is Drude's, unscreened. All electrons are taken to have one mean free path λ, which isn't calculated. Correlations that make electrons heavier are left out.", "These are the figures of the magnetic order that is given, and can change much with that order.", "The remaining notes are on the crystal's structure and ground state.", "r²SCAN puts the magnetic metals Cr, Fe and Co too low in energy beside many of their compounds, so one that has been made can seem unstable, most of all where that element is among its competing phases.", "r²SCAN can give a metal moments that are too large, or that the real one lacks, and can choose the wrong order."], "values": {"plasma_frequency_eV": 4.46, "rms_fermi_velocity_1e5_m_per_s": 3.83, "resistivity_times_mean_free_path_1e-16_ohm_m2": 10.2}, "structure": {"cell": {"a": 6.208}, "sites": [["Ti", "4a", 0, 0, 0], ["W", "4b", 0.5, 0.5, 0.5], ["Mo", "4c", 0.25, 0.25, 0.25], ["Cr", "4d", 0.75, 0.75, 0.75]], "relaxed_in": "r²SCAN", "starting_structure": "a calculated one from the Alexandria database"}, "ground_state": {"method": "r²SCAN", "program": "dft", "energy_above_hull_meV_per_atom": 102, "magnetic_order": "antiferromagnetic"}, "notes_on_the_results": {"notes": ["On their own k-mesh, these sums have 0.78 states per eV and atom at the Fermi level."]}, "run_times": {"this_property": ["r²SCAN single point with band energies, 5 runs (16 atoms, 1,024 k-points, spin-polarised): from 59 s (bands at 45 k-points) to 3.3 min (bands at 320 k-points) on 16 vCPUs (AMD EPYC), summing to 9.5 min.", "BoltzTraP2, band interpolation and Boltzmann transport, 3 runs (16 atoms, 26 bands): from 7 s (45 irreducible k-points) to 8 s (98 irreducible k-points) on 4 vCPUs, summing to 22 s.", "Together these used 2.6 vCPU-hours."]}}